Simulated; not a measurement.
{"formula": "Pd6AgAu", "space_group": "P4/mmm", "property": "relaxed structure and formation energy", "method": {"name": "r²SCAN", "program": "dft", "known_error": "On alloys and other crystals with few anions or none in our tests, it missed measured formation enthalpies by 0.05 eV per atom and volumes by 1.5% on average. Its competing phases and elements may have used any of our builds. Put on one zero, their energies agreed within 0.13 meV per atom in nine of ten, but about one magnetic run in fifty ended in another state."}, "notes": ["A learned potential took the relaxation's first steps, and DFT finished it. No distortion of lower symmetry was looked for, except any that an order of spins or orbitals brings, so the crystal may be unstable against one.", "The values with spin–orbit coupling rest on a further run, with no atom moved and the spins started along c. All the others leave it out.", "The hull is built from a list of measured and predicted phases of these elements, in the same method. Most of those were relaxed by a learned potential and then loosely by DFT, which in a few left the potential's cell as it was.", "In our tests the cohesive energies of 22 transition metals missed by 0.4 eV per atom on average, and a compound carries its elements' errors in proportion.", "The states at the Fermi level are averaged over about 0.1 eV.", "A label such as Pd1 counts that element's sites, in the structure's order.", "The formation energy is relative to fcc Pd (ferromagnetic in r²SCAN, unlike the real metal; the moments lower that metal by about 10 meV per Pd atom), fcc Ag and fcc Au.", "Our list of phases has no other structure of this formula, so none was compared."], "caution": "Some of these results are doubtful; see the notes after them.", "structure": {"cell": {"a": 3.947, "c": 7.958}, "sites": [["Pd", "1a", 0, 0, 0], ["Pd", "1b", 0, 0, 0.5], ["Pd", "4i", 0, 0.5, 0.2492], ["Ag", "1c", 0.5, 0.5, 0], ["Au", "1d", 0.5, 0.5, 0.5]], "relaxed_in": "r²SCAN", "before_relaxation": {"source": "a calculated one from the Alexandria database", "space_group": "P4/mmm", "cell": {"a": 3.996, "c": 8.004}, "sites": [["Pd", "1a", 0, 0, 0], ["Pd", "1b", 0, 0, 0.5], ["Pd", "4i", 0, 0.5, 0.2495], ["Ag", "1c", 0.5, 0.5, 0], ["Au", "1d", 0.5, 0.5, 0.5]]}}, "values": {"formation_energy_eV_per_atom": -0.043, "energy_above_hull_meV_per_atom": 9, "cohesive_energy_eV_per_atom": 3.9, "band_gap_eV": 0.0, "states_at_fermi_level_per_eV_per_atom": 1.0, "unenhanced_sommerfeld_coefficient_mJ_per_K2_per_mol_of_atoms": 2.35, "density_g_per_cm3": 12.63, "volume_Å3_per_atom": 15.5, "magnetic_order": "ferromagnetic", "kind_of_order_is_decided_in_this_method": false, "net_moment_μB_per_formula_unit": 0.96, "formation_energy_with_spin_orbit_eV_per_atom": -0.047, "band_gap_with_spin_orbit_eV": 0.0, "dimensions_of_bonding": 3, "is_polar": false, "nearest_neighbours_Å": {"Pd–Ag": 2.79, "Pd–Au": 2.79, "Pd–Pd": 2.79}, "neighbours": {"Pd1": "4 Ag at 2.79 Å and 8 Pd at 2.80 Å [cuboctahedron]", "Pd2": "4 Au at 2.79 Å and 8 Pd at 2.81 Å [cuboctahedron]", "Pd3": "8 Pd (4 at 2.79, 2 at 2.80 and 2 at 2.81 Å), 2 Ag at 2.80 Å and 2 Au at 2.81 Å [cuboctahedron]", "Ag": "12 Pd (4 at 2.79 and 8 at 2.80 Å) [cuboctahedron]", "Au": "12 Pd (4 at 2.79 and 8 at 2.81 Å) [cuboctahedron]"}, "shortest_distances_of_other_pairs_Å": {"Ag–Ag": 3.95, "Au–Au": 3.95, "Ag–Au": 3.98}, "lowest_mixture_of_other_formulas": [{"formula": "Pd2AgAu", "space_group": "Imma", "share_of_atoms": 0.5, "formation_energy_eV_per_atom": -0.104, "structure_is_by_analogy": true}, {"formula": "Pd", "share_of_atoms": 0.5}], "energy_above_that_mixture_meV_per_atom": 9}, "notes_on_the_results": {"notes": ["The relaxed crystal is itself among the listed phases, one from Alexandria.", "The magnetic order is undecided, since the lowest states are too close to rank with confidence. DFT often gives a metal weak moments that the real one lacks, so this one's may not be real.", "Its states at the Fermi level have no value with spin–orbit coupling, since the ground state and the further runs with it and without it don't all have the same net moment, which may or may not be the coupling's doing."]}, "run_times": {"relaxation_and_ground_state": ["The learned potential PET-MAD, first guess at the structure, which DFT may not use (8 atoms): 11 s on 4 vCPUs (AMD EPYC).", "r²SCAN single point, 10 runs (8 atoms): from 10 s (384 k-points, light settings) to 35 s (810 k-points, spin-polarised) on 4 vCPUs (AMD EPYC), summing to 3.2 min.", "r²SCAN relaxation, 3 runs (8 atoms): from 13 s (810 k-points, 5 steps) to 21 s (810 k-points, spin-polarised, 4 steps) on 16 vCPUs (AMD EPYC), summing to 48 s.", "r²SCAN single point with band energies (8 atoms, 810 k-points, bands at 178 k-points, spin-polarised): 21 s on 16 vCPUs (AMD EPYC).", "r²SCAN single point with density of states (8 atoms, 144 k-points, 1,152-point k-mesh for the density of states, spin-polarised): 10 s on 16 vCPUs (AMD EPYC).", "r²SCAN+SOC single point with density of states (8 atoms, 144 k-points, 1,152-point k-mesh for the density of states): 29 s on 16 vCPUs (AMD EPYC).", "Together these used 42 vCPU-minutes."]}}